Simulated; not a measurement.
{"formula": "TiRh6Ge", "space_group": "P4/mmm", "property": "band gap", "method": {"name": "HSE06, without phonons or spin–orbit coupling", "program": "dft", "known_error": "In our tests HSE06 closed several narrow gaps, of up to 0.3 eV, and an optical one of 0.75 eV. A zero can also be false where the real crystal has a lower symmetry."}, "values": {"band_gap_eV": 0.0}, "structure": {"cell": {"a": 5.406, "c": 3.8}, "sites": [["Ti", "1a", 0, 0, 0], ["Rh", "2f", 0, 0.5, 0], ["Rh", "4k", 0.251, 0.251, 0.5], ["Ge", "1c", 0.5, 0.5, 0]], "relaxed_in": "r²SCAN", "starting_structure": "a calculated one from the Alexandria database"}, "ground_state": {"method": "r²SCAN", "program": "dft", "energy_above_hull_meV_per_atom": 42, "band_gap_eV": 0.0, "magnetic_order": "none"}, "run_times": {"this_property": ["HSE06 single point with band energies (8 atoms, 175 k-points, bands at 7 k-points): 16 s on 16 vCPUs (AMD EPYC)."]}}